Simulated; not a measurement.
{"formula": "IrPd3In4", "space_group": "P4/mmm", "property": "optical response and colour of a metal", "method": {"name": "r²SCAN", "program": "dft", "known_error": "In our tests on 21 metals, its reflectance near 633 nm missed the measured one by 4 percentage points in the median, but by 19 to 28 in copper, TiN and AuAl₂, and in an earlier test by 38 in VN."}, "notes": ["The spectrum is that of independent particles, without local fields or spin–orbit coupling. The free electrons' damping isn't calculated, but taken as 0.1 eV. The transitions between bands are smeared by 0.1 eV, and their lifetimes, which would smooth peaks and dips, are left out.", "A reflectance is a flat surface's at normal incidence, and the colour is that of its mirror reflection in daylight. They and ε are means over polarisations. The film is free-standing and has that mean ε, and the sunlight is AM1.5G. The sphere is far smaller than the wavelength, and a value for a range is a mean over photon energy.", "The lowest plasmon is taken as the first energy at which ε₁ rises through zero with an ε₂ under 2, or under 5 if that zero is sharp. The strongest peak of energy loss can lie far higher. Over 8 eV ε₁ often grazes zero, so the plasmon can be many eV wide, and another zero could have counted. Its energy hasn't been tested against measurement."], "values": {"unscreened_plasma_energy_of_free_electrons_eV": 6.29, "least_unscreened_plasma_energy_over_polarisations_eV": 6.15, "polarisation_of_plasmon_and_onset": "none, as they are those of the mean ε", "lowest_plasmon_eV": 12.03, "interband_onset_eV": null, "reflectance_percent": {"450 nm": 43, "550 nm": 45, "633 nm": 49, "650 nm": 50}, "permittivity_at_633_nm": {"ε1": -2.5, "ε2": 9.7}, "interband_ε2": {"0.5 eV": 44, "0.75 eV": 29, "1 eV": 17, "1.25 eV": 11, "1.5 eV": 7.5, "2 eV": 9.4, "3 eV": 9.8, "5 eV": 8.0}, "plasmonic_quality_−ε1/ε2_at_633_nm": 0.26, "colour_CIELAB": {"L*": 73, "a*": 2, "b*": 3, "C*": 4}, "sunlight_absorbed_by_an_opaque_piece_percent": 36, "daylight_through_a_10_nm_film_percent": 40, "width_of_hyperbolic_range_eV": 0.0, "absorption_of_a_small_sphere_in_water_um2_per_um3": {"400 to 700 nm": 24, "700 to 1350 nm": 6.9}, "mean_interband_ε2_from_800_to_2500_nm": 19}, "structure": {"cell": {"a": 3.152, "c": 13.882}, "sites": [["Ir", "1a", 0, 0, 0], ["Pd", "1b", 0, 0, 0.5], ["Pd", "2g", 0, 0, 0.2499], ["In", "2h", 0.5, 0.5, 0.1238], ["In", "2h", 0.5, 0.5, 0.3755]], "relaxed_in": "r²SCAN", "starting_structure": "a calculated one from the Alexandria database"}, "ground_state": {"method": "r²SCAN", "program": "dft", "energy_above_hull_meV_per_atom": 34, "magnetic_order": "none"}, "notes_on_the_results": {"notes": ["The free electrons' plasma energy is 6.29 eV (6.2 across c and 6.6 along c). The mean ε₁ first rises through zero at 2.44 eV, but with an ε₂ of 10 that is too damped to count as a plasmon. The lowest zero that is sharp, or has little loss, is the plasmon at 12.03 eV.", "Up to 8 eV, the mean ε₂ of the transitions between bands has local peaks of 10 at 2.7 eV and 9.9 at 5.7 eV. It is already over 1 at 0.3 eV, the lowest energy that is looked at, so no onset is given. A clear window, in which it stays under 1 just above the plasmon, is looked for only where the plasmon lies under 5 eV.", "At 633 nm, depending on the polarisation, it reflects 45% across c and 55% along c, a contrast of 10 points.", "The absorption of a small sphere of it in water has no strong, clear peak between 0.5 and 5 eV, but rises to 49 μm² per μm³ by 5 eV. The sphere's plasmon needs ε₁ near −3.5 and a small ε₂.", "From 2.80 eV to 3.80 eV, ε₁ is negative for one polarisation and positive for another, and that is the widest of several such stretches. But to count as hyperbolic it has to be larger in size than ε₂ in both, and no such range is 0.05 eV wide. Within that stretch it comes nearest at 3.04 eV, where ε is 0.43 + 9.7i across c and −0.94 + 10i along c."]}, "run_times": {"this_property": ["r²SCAN single point with independent-particle optics (8 atoms, 400 k-points, 125 bands, k·p interpolation between the k-points): 84 s on 4 vCPUs (AMD EPYC)."]}}